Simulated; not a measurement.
{"molecule": "Cr(acac)2", "what": "The cross section and rate for the ionisation of bis(acetylacetonato)chromium by electrons, with its polarisability, in the gas", "formula": "C10H14CrO4", "ligands": {"acac": "acetylacetonato"}, "about": "Each species is calculated as one molecule in vacuum, in its lowest form found. Molecules are chosen to fill series, and some have never been made.", "series": ["The ions of M(acac)2, in the gas", "The ions of CrX2, in the gas", "The ions of Cr(acac)ₙ, in the gas"], "method": {"structure": "The lowest form found of the neutral, a quintet, from starts that the learned potential OrbMol-v2 proposed. It was relaxed in ωB97X-D3(BJ), in PySCF.", "cross_section": "The binary-encounter-Bethe (BEB) model of Kim and Rudd (Phys. Rev. A 50, 3954), a formula with no fitted constant, on the binding and kinetic energies of Hartree–Fock orbitals from PySCF 2.15.1. Those are in def2-TZVP. The level with the largest share (58%) of the orbital that ωB97X-D3(BJ)'s ion lacks is moved to ωB97M-V's vertical ionisation energy, as is any that lies above that, and the others keep Hartree–Fock's energies, which are often too deep. The rates depend strongly on those levels, so they're rougher than the peak. It's the total over all the ions that a collision gives, but leaves out excitation followed by autoionisation. Orbitals of like energies are listed together. Atoms beyond Ne have that basis uncontracted, and SBKJC core potentials, after Huo and Kim (Chem. Phys. Lett. 319, 576). Ionisation from those cores is left out.", "on_G₀W₀'s_levels": "The same sum, on ωB97X-D3(BJ)'s orbitals in that basis, with their binding energies from PySCF's G₀W₀ (density-fitted, by analytic continuation), and with no level moved. Each estimates a band of the photoelectron spectrum, without spin–orbit coupling, though beyond about 20 eV a real band often breaks up into satellites. Levels that DFT puts deeper than 40 eV only keep DFT's energies, and are marked so. A level's make-up is Löwdin's, in the free atoms' orbitals. Each spin has levels of its own, which only roughly stand for the ion's multiplets.", "dipole_and_polarisability": "ωB97M-V without its VV10 term, in PySCF, with all electrons in x2c-TZVPPall and diffuse functions. The polarisability is the electronic part alone, from the dipole in small static fields."}, "checks_against_measurements": ["On 1 measured peak cross section of a transition metal's compound, BEB on Hartree–Fock's levels is off by 0.30 Å² (2.0%), but that is too few to judge. BEB on G₀W₀'s levels is off by 9.7%.", "The rates, and the cross sections away from the peak, aren't checked.", "On 23 measured first photoelectron bands of transition metals' compounds (mostly closed shells), G₀W₀ is off by a mean of 0.25 eV (2.6%) and at most 0.7 eV, which passes the limit of 5% that was set beforehand. Their deeper levels aren't checked.", "On 16 measured polarisabilities (of hydrides, halides, three metallocenes and OsO4), ωB97M-V is off by a mean of 0.31 Å³ (3.6%), which passes the limit of 6% that was set beforehand, as do its trends. It had no case like this one, so this counts as unchecked."], "vertical_ionisation_energy_eV": {"ωB97M-V": 7.49, "PBE0-D3(BJ)": 7.2, "r²SCAN-D4": 6.84, "B2GP-PLYP-D3(BJ)": 7.47}, "Hartree–Fock_orbitals_[binding_eV,kinetic_eV,electrons]": [[8.7, 47.6, 1, "moved to the ionisation energy"], [9.0, 36.9, 3], [10.9, 116.3, 1], [11.3, 60.5, 2], [11.6, 59.8, 2], [11.6, 123.2, 1], [12.1, 120.4, 2], [12.4, 58.3, 2], [12.9, 55.0, 1], [13.5, 48.8, 3], [14.1, 39.2, 3], [14.2, 94.0, 1], [14.3, 67.8, 1], [14.5, 55.3, 1], [14.6, 33.7, 4], [14.9, 46.5, 2], [15.2, 29.7, 4], [15.3, 41.6, 1], [15.5, 46.1, 1], [15.9, 29.8, 3], [16.1, 34.8, 1], [16.1, 47.1, 4], [16.5, 31.2, 3], [16.6, 35.6, 1], [17.8, 36.7, 3], [18.1, 41.3, 1], [18.3, 50.1, 4], [19.3, 54.2, 2], [20.2, 52.7, 2], [21.7, 47.1, 4], [25.8, 37.6, 4], [27.4, 40.0, 4], [28.7, 44.7, 4], [37.1, 70.2, 8], [52.7, 82.6, 1], [54.2, 82.0, 2], [64.3, 84.0, 3], [89.6, 45.3, 1], [98.4, 45.7, 1], [306.4, 435.9, 20], [558.7, 794.4, 8]], "BEB_cross_section_Å²": {"8 eV": 0.0501, "10 eV": 0.488, "12 eV": 1.25, "15 eV": 3.16, "20 eV": 8.88, "30 eV": 18.5, "50 eV": 27.4, "70 eV": 30.1, "100 eV": 30.2, "200 eV": 25.1, "500 eV": 15.3, "1000 eV": 9.46}, "its_peak": {"eV": 85, "Å²": 30.5}, "BEB_rate_coefficient_for_Maxwellian_electrons_m³_per_s": {"kT = 2 eV": {"value": 7.5e-16, "with_the_methods'_highest_and_lowest_ionisation_energies": [7.5e-16, 8.9e-16]}, "kT = 3 eV": {"value": 5.3e-15, "with_the_methods'_highest_and_lowest_ionisation_energies": [5.3e-15, 5.8e-15]}, "kT = 5 eV": {"value": 3.4e-14, "with_the_methods'_highest_and_lowest_ionisation_energies": [3.4e-14, 3.5e-14]}, "kT = 10 eV": {"value": 1.9e-13, "with_the_methods'_highest_and_lowest_ionisation_energies": [1.9e-13, 1.9e-13]}}, "on_G₀W₀'s_levels": {"G₀W₀_levels_[binding_eV,kinetic_eV,electrons,make-up]": [[7.6, 96.7, 1, "36% Cr 3d, 32% O 2p"], [8.0, 124.0, 1, "77% Cr 3d"], [8.2, 137.5, 1, "83% Cr 3d"], [8.4, 144.0, 1, "79% Cr 3d"], [8.6, 41.4, 3, "62% C 2p, 33% O 2p"], [9.2, 91.6, 1, "53% Cr 3d, 39% C 2p"], [9.7, 63.7, 2, "69% O 2p, 26% C 2p"], [10.1, 65.0, 2, "58% O 2p, 30% C 2p"], [10.7, 61.0, 2, "75% O 2p"], [11.2, 57.4, 1, "67% O 2p"], [11.6, 69.5, 1, "48% O 2p, 24% Cr 3d"], [12.2, 49.5, 3, "58% O 2p, 28% C 2p"], [12.6, 52.6, 1, "49% O 2p, 26% C 2p"], [13.0, 39.7, 4, "42% C 2p, 32% O 2p"], [13.5, 49.9, 2, "42% C 2p, 34% O 2p"], [13.6, 35.8, 4, "57% C 2p, 30% H 1s"], [14.1, 41.1, 2, "48% C 2p, 24% H 1s"], [14.2, 30.7, 4, "56% C 2p, 35% H 1s"], [14.3, 48.6, 2, "50% C 2p, 35% O 2p"], [14.6, 44.2, 2, "52% C 2p, 33% O 2p"], [14.9, 30.9, 6, "58% C 2p, 20% H 1s"], [15.1, 31.9, 2, "60% C 2p, 22% O 2p"], [16.0, 35.9, 4, "56% C 2p"], [16.3, 50.3, 2, "45% O 2p, 37% C 2p"], [16.3, 51.7, 2, "39% C 2p, 39% O 2p"], [17.1, 54.6, 2, "36% O 2p, 22% C 2p"], [17.9, 52.9, 2, "46% O 2p"], [19.1, 47.5, 4, "40% C 2p, 27% C 2s"], [22.5, 38.7, 4, "44% C 2s, 30% C 2p"], [23.8, 41.1, 4, "48% C 2s, 22% C 2p"], [24.5, 45.7, 4, "54% C 2s, 22% C 2p"], [31.2, 70.8, 8, "57% O 2s"], [48.9, 82.2, 2, "99% Cr 3p", "DFT's"], [49.5, 82.1, 1, "99% Cr 3p", "DFT's"], [54.0, 83.6, 3, "99% Cr 3p", "DFT's"], [79.3, 45.1, 1, "99% Cr 3s", "DFT's"], [83.8, 45.6, 1, "99% Cr 3s", "DFT's"], [280.3, 435.5, 20, "99% C 1s", "DFT's"], [522.6, 793.8, 8, "100% O 1s", "DFT's"]], "BEB_cross_section_Å²": {"8 eV": 0.0237, "10 eV": 0.725, "12 eV": 2.09, "15 eV": 5.17, "20 eV": 12.7, "30 eV": 23.8, "50 eV": 33.6, "70 eV": 36.2, "100 eV": 35.9, "200 eV": 29.4, "500 eV": 17.8, "1000 eV": 10.9}, "its_peak": {"eV": 80, "Å²": 36.4}, "BEB_rate_coefficient_for_Maxwellian_electrons_m³_per_s": {"kT = 2 eV": 1.2e-15, "kT = 3 eV": 8e-15, "kT = 5 eV": 4.8e-14, "kT = 10 eV": 2.4e-13}, "agreement": "Its first level, at 7.57 eV, is 1% above ωB97M-V's vertical ionisation energy. Its peak is 19% above that on Hartree–Fock's levels, and its rate at kT = 3 eV is 51% above theirs."}, "in_ωB97M-V": {"dipole_moment_D": 0.0, "mean_polarisability_Å³": 25.6}, "atoms_in_ωB97X-D3(BJ)_Å": "Cr 0.000 0.000 0.000; C 1.900 -1.237 -3.646; C 0.839 -1.161 -2.574; O 1.105 -0.388 -1.600; C -0.340 -1.919 -2.705; C -1.383 -1.914 -1.761; C -2.608 -2.766 -1.995; O -1.392 -1.233 -0.686; H 2.072 -0.227 -4.049; H 1.627 -1.917 -4.464; H 2.844 -1.570 -3.189; H -0.450 -2.547 -3.589; H -2.726 -3.461 -1.150; H -3.497 -2.116 -2.007; H -2.555 -3.334 -2.934; C 2.608 2.765 1.996; C 1.383 1.914 1.761; O 1.392 1.233 0.687; C 0.340 1.919 2.705; C -0.839 1.161 2.574; C -1.899 1.236 3.647; O -1.105 0.388 1.600; H 2.725 3.462 1.152; H 2.557 3.331 2.935; H 3.497 2.115 2.006; H 0.451 2.546 3.589; H -2.844 1.569 3.190; H -2.071 0.226 4.049; H -1.626 1.916 4.465", "run_times": ["ωB97X-D3(BJ) relaxations of a neutral species, with its vibrations, and its single points in four functionals and with spin–orbit coupling, and its ions at that structure, its Hartree–Fock orbitals and its dipole in small fields, in PySCF (29 atoms): 4,552 s on 16 vCPUs (AMD EPYC).", "ωB97X-D3(BJ) single points of a neutral and its cation, with the neutral's Hartree–Fock orbitals and G0W0 levels, in PySCF (29 atoms): 1,966 s on 32 vCPUs (AMD EPYC)."]}